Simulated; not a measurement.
{"formula": "Mg2FeO2(BO3)", "space_group": "Pbam", "property": "electronic permittivity and Born charges", "method": {"name": "HSE06 perturbation theory, with the ions held, on the structure from r²SCAN+U (U = 2.5 eV on Fe), in its magnetic order", "program": "dft", "known_error": "In our tests of HSE06 on 15 magnetic insulators, beside four in which it gave no value or didn't finish, the electronic permittivity was typically 6% from the measured one, and no crystal's mean error was much over 10%, except in two compounds of Eu, whose values were 20 and 51% too high."}, "notes": ["The indices and the reflectance, at normal incidence, hold well below the gap and above the vibrations, and the polarisability is by Clausius and Mossotti's relation. A single permittivity is a mean over directions, and the single index and the reflectance follow from the mean electronic permittivity. The principal indices are listed lowest first, and the birefringence is their spread.", "Tensors have x along a and y in the plane of a and b, and a Born tensor is that of the atom at its site's listed position, with a row for each direction of the field. An element's sites are numbered in the structure's order.", "The structure's stability wasn't tested in HSE06.", "The remaining notes are on the crystal's structure and ground state.", "In our tests on oxides, the gap in r²SCAN with a U missed measured ones by 0.5 eV on average, and was about as often too wide as too narrow.", "r²SCAN+U can choose the wrong magnetic order, or give one to a crystal that really has none."], "values": {"electronic_permittivity": 3.47, "refractive_index": 1.86, "principal_refractive_indices": [1.826, 1.842, 1.922], "birefringence": 0.096, "reflectance_below_the_gap": 0.091, "electronic_polarisability_Å3_per_formula_unit": 9.26, "electronic_permittivity_tensor": [[3.34, 0, 0], [0, 3.39, 0], [0, 0, 3.69]], "born_charges_e": [{"site": "Mg1", "mean": 2.11, "tensor": [[2.54, 0.4, 0], [-0.02, 1.79, 0], [0, 0, 2.0]]}, {"site": "Mg2", "mean": 2.23, "tensor": [[2.44, 0.24, 0], [0.17, 2.17, 0], [0, 0, 2.1]]}, {"site": "Mg3", "mean": 2.15, "tensor": [[2.46, -0.26, 0], [-0.05, 1.98, 0], [0, 0, 2.0]]}, {"site": "Fe", "mean": 3.44, "tensor": [[2.59, 0.16, 0], [0.4, 3.12, 0], [0, 0, 4.6]]}, {"site": "B", "mean": 2.19, "tensor": [[2.48, -0.02, 0], [-0.1, 3.24, 0], [0, 0, 0.86]]}, {"site": "O1", "mean": -2.13, "tensor": [[-1.98, 0.14, 0], [0.15, -1.61, 0], [0, 0, -2.81]]}, {"site": "O2", "mean": -2.18, "tensor": [[-2.11, -0.24, 0], [-0.22, -1.6, 0], [0, 0, -2.82]]}, {"site": "O3", "mean": -1.81, "tensor": [[-2.49, 0.01, 0], [-0.04, -1.62, 0], [0, 0, -1.32]]}, {"site": "O4", "mean": -1.92, "tensor": [[-1.73, -0.24, 0], [-0.22, -2.74, 0], [0, 0, -1.27]]}, {"site": "O5", "mean": -1.91, "tensor": [[-1.71, 0.18, 0], [0.38, -2.75, 0], [0, 0, -1.28]]}]}, "measured": ["Measured: refractive index 1.85 (ludwigite, at 589 nm, least principal value).", "Measured: refractive index 1.865 (ludwigite, at 589 nm, middle principal value).", "Measured: refractive index 1.985 (ludwigite, at 589 nm, greatest principal value)."], "structure": {"cell": {"a": 9.265, "b": 12.317, "c": 3.007}, "sites": [["Mg", "2a", 0, 0, 0], ["Mg", "2d", 0, 0.5, 0.5], ["Mg", "4g", 0.0019, 0.282, 0], ["Fe", "4h", 0.239, 0.1161, 0.5], ["B", "4h", 0.2261, 0.8601, 0.5], ["O", "4g", 0.107, 0.1432, 0], ["O", "4g", 0.1169, 0.5766, 0], ["O", "4h", 0.1257, 0.3576, 0.5], ["O", "4h", 0.1491, 0.7632, 0.5], ["O", "4h", 0.1491, 0.9566, 0.5]], "relaxed_in": "r²SCAN+U (U = 2.5 eV on Fe)", "starting_structure": "a calculated one from the Materials Project"}, "ground_state": {"method": "r²SCAN+U", "program": "dft", "energy_above_hull_meV_per_atom": 0, "magnetic_order": "antiferromagnetic"}, "run_times": {"this_property": ["HSE06 single point (36 atoms, 12 k-points, spin-polarised): 1.7 min on 16 vCPUs (Intel Xeon).", "HSE06 DFPT permittivity and Born charges with their ground state (36 atoms, 12 k-points, further k-points of its own for the field's response, spin-polarised): 17 min on 32 vCPUs (Intel Xeon).", "Together these used 9.6 vCPU-hours."]}}